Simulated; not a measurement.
{"title": "Later ligand exchange, on hydroxylated monoclinic HfO₂(-111), with 2.3 terminal OH and 2.3 bridging OH per nm²: first Si₂Cl₆ binds at O–H and loses Cl as HCl; and in this step the grafted group loses Cl as HCl to another O–H", "sort": "later ligand exchange", "process": "Steps of this sort occur in a precursor's half-cycle of atomic layer deposition. These molecules and this surface are one of many combinations that were calculated for comparison, and need not be a working process.", "equation": "O–H* + O–Si(SiCl₃)Cl₂* → (O)₂Si(SiCl₃)Cl* + HCl", "notation": "A star marks what is bound to the surface. The atoms before a grafted atom count the surface's hydrogens that its ligands have taken, and it may be bonded to more. SiCl₃ is trichlorosilyl.", "surface": "hydroxylated monoclinic HfO₂(-111), with 2.3 terminal OH and 2.3 bridging OH per nm², carrying the product of O–H* + Si₂Cl₆ → O–Si(SiCl₃)Cl₂* + HCl. Its Si atom is bonded to one OH of the face's own", "molecules": ["Si₂Cl₆, hexachlorodisilane (HCDS)", "HCl, hydrogen chloride"], "series": [{"series": "on several surfaces: first Si₂Cl₆ binds at X–H and loses Cl as HCl; and in this step the grafted group loses Cl as HCl to another X–H", "what_changes": "the surface", "here": "hydroxylated monoclinic HfO₂(-111), with 2.3 terminal OH and 2.3 bridging OH per nm²"}, {"series": "on hydroxylated monoclinic HfO₂(-111), with 2.3 terminal OH and 2.3 bridging OH per nm²: first a precursor of Si binds at O–H and loses Cl as HCl; and in this step the grafted group loses Cl as HCl to another O–H", "what_changes": "the rest of the precursor", "here": "Si₂Cl₆"}, {"series": "on hydroxylated monoclinic HfO₂(-111), with 2.3 terminal OH and 2.3 bridging OH per nm²: Si₂Cl₆ loses one Cl after another, the first as it arrives from the gas", "what_changes": "the number of ligands already lost", "here": 1}], "method": {"slab": "The slab was cut from the bulk crystal, with 3 trilayers, of which the lowest is held. Water was split on it, at places that were sought with the learned potential PET-MAD and ranked in r²SCAN+rVV10. Its back has the same ending, which is held too. The cell has r²SCAN+rVV10's own lattice constants. A terminal OH can lean over to bridge two Hf at almost no change of energy, so an adsorbate can move it. On the like face of ZrO₂ every OH is bridging. For this record DFT relaxed all but the 45 held atoms of the slab's 132 (Hf₃₆Si₂H₁₁O₇₈Cl₅), in a periodic cell of 11.87 by 12.09 Å at 114° (1.31 nm²) that is 27.5 Å high. Any DFT that went into making the slab beforehand, as for its lattice constants, was done in our DFT code, another plane-wave PAW code.", "dft": "Plane-wave PAW DFT in VASP 6.6.1, with a cutoff of 500 eV, the Γ point alone, Gaussian smearing of 0.01 eV and a dipole correction. Each gas is one molecule in a box, at the same cutoff. The PAW datasets are VASP's Cl_h, H_GW, Hf_sv_GW, O_GW_new and Si, whose projectors are applied in real space on slabs. Structures were converged on r²SCAN+rVV10's own forces, to 0.03 eV/Å unless a doubt says otherwise, by our optimiser, in which a learned potential only chooses the next point. Each energy is then a single point from a fresh start, with its total moment held at a whole number. Where a closed shell on a slab had orbitals that polarise easily, or a narrow gap, a start with opposed moments was tried too, and a triplet if that won, if the gap was narrow or, in r²SCAN+rVV10, if one atom had filled and empty levels close together. A molecule with a small gap was tried at other total moments. Other methods began from r²SCAN+rVV10's moments, and on a slab kept an open shell's total. The lowest state is given, and that search can miss a lower one. The values in HSE06-D3(BJ), rev-vdW-DF2 and RPBE are such single points on r²SCAN+rVV10's structures, and not those methods' own minima or saddles. RPBE has no dispersion term, so can put a state that dispersion binds, as it does a large adsorbed molecule, far too high. Short launches in RPBE start each run, seed its spins, and print the charges of r²SCAN+rVV10's orbitals, which they then hold still. Their energies and forces, of which VASP can warn, aren't used.", "search": "Paths were searched with the potential PET-MAD (PET-MAD-S 1.6, learned from r²SCAN without spin), with D3(BJ) added. From 8 choices of reacting atoms it relaxed 189 poses with the bonds half made, tried to climb from 33 of them to saddles, and drove the bonds from 20 other starts, and found 12 paths, repeats included. The choices were of these sorts: at an OH bonded to one Hf and one Si, with that group's own hydrogen; at an OH bonded to two Hf, with that group's own hydrogen; at an O atom bonded to three Hf, with the proton of a neighbour, an OH bonded to two Hf. A second learned potential made 144 further searches for saddles. 2 of the lowest paths were then tried in DFT. The record gives one that runs downhill from the gas if there is one, and otherwise the lowest, preferring those without side reactions. Each saddle has a negative curvature in DFT, and was followed down on both sides. A lower path, or another reaction altogether, may exist.", "zero_point_terms": "They are harmonic, from the vibrations of 7 atoms at and around the reacting bonds, with all the others held. Each is for r²SCAN+rVV10's own states, and needn't suit a method whose value is between others. DFT's are from central differences of 0.03 Å, which soften the turning of an X–H, so that a free H₂'s or HF's reads up to about 200i cm⁻¹. "}, "known_errors": ["This sort of step missed our check against measurements. Against 4 measured apparent activation energies, of silanes with silica's OH and of water with Al–CH₃, with zero-point terms added, r²SCAN+rVV10 was off by 0.27 eV on average (31% of their mean size), and too low in 2. On the same structures the error was 0.26 eV (30%) in HSE06-D3(BJ), 0.28 eV (33%) in rev-vdW-DF2, 0.48 eV (56%) in RPBE. Of 5 differences over 0.3 eV between those cases, r²SCAN+rVV10 had the right sign in 3, and was off by 0.45 eV (55%) on average. One reference was measured in supercritical CO₂, and one is our slope through two measured rates. No barrier of a metal precursor, or on a nitride, was checked. As a rough test of energies, one molecule's ligand exchanges in r²SCAN+rVV10 released this share of a whole cycle's measured heat, which includes the film's condensation: 72% for Al₂O₃. These checks, and any counts of repeated searches, are from calculations in our DFT code, another code. On our DFT code's structures for 81 cases, VASP's barriers and energies differed from that code's by a mean 0.016 eV in r²SCAN+rVV10 (1.4% of their mean size), by 0.009 eV or less in HSE06-D3(BJ) and RPBE (under 1%), and by 0.031 eV in rev-vdW-DF2 (3%). In the 38 quickest of 64 cases that were repeated whole, r²SCAN+rVV10's values differed by a median 0.013 eV (1%). But three of those searches ended with another path or site, and had values up to fourfold, or 1.5 eV, apart.", "In 97 random steps of this kind, searched with one potential, a second search with twice the tries found a path more than 0.1 eV lower, or one with no barrier, in 16, where barriers averaged 0.9 eV. Three slower ones hadn't ended, and neither search can find a mechanism that wasn't among its routes.", "In our DFT code, a finer k-mesh moved barriers and reaction energies by under 0.01 eV on average (under 1%), and by 0.17 eV at most.", "Energies are electronic ones, extrapolated to no smearing, with no zero-point, thermal or entropy terms and no spin–orbit coupling. They hold for this slab and coverage, and the slab's size wasn't varied for this case."], "doubts": ["Some of these results are doubtful; see the notes after them."], "reacting_bonds": {"site_and_mechanism": "at an OH bonded to one Hf and one Si, with that group's own hydrogen", "bonds_to_form": ["H123–Cl131"], "bonds_to_break": ["O120–H123", "Si126–Cl131"]}, "outcome": "One saddle was found on the path. After that the atoms had to be dragged into the product's bonding, and fell out of it when they were let go, so the path's end is no minimum. The path's largest rise is from intermediate 1 to the products apart.", "values": [{"quantity": "barrier, for a part of the step", "definition": "The energy of the saddle less that of the surface before the step. The path itself starts 0.10 eV above the latter, and no barrier between those two was calculated.", "eV": {"r²SCAN+rVV10": 0.75, "HSE06-D3(BJ)": 0.7, "rev-vdW-DF2": 0.76, "RPBE": 0.96}, "agreement": "The slab's 3 methods with dispersion span 0.06 eV, or 8% of r²SCAN+rVV10's value.", "zero_point_term_to_add_eV": {"r²SCAN+rVV10": -0.14}}, {"quantity": "largest rise", "definition": "Each method's own largest rise from one state to a later one, between the reactants and the products, among the states that it calculated. In r²SCAN+rVV10 it's from intermediate 1 to the products apart.", "eV": {"r²SCAN+rVV10": 1.31, "HSE06-D3(BJ)": 1.34, "rev-vdW-DF2": 1.16, "RPBE": 0.96}, "agreement": "The slab's 3 methods with dispersion span 0.18 eV, or 14% of r²SCAN+rVV10's value.", "zero_point_term_to_add_eV": {"r²SCAN+rVV10": -0.11}}, {"quantity": "reaction energy", "definition": "The energy of the products apart less that of the surface before the step. It's negative where the step releases energy. The surface after was relaxed from this path's end, and may not be in its lowest form.", "eV": {"r²SCAN+rVV10": 0.84, "HSE06-D3(BJ)": 0.79, "rev-vdW-DF2": 0.84, "RPBE": 0.57}, "agreement": "The slab's 3 methods with dispersion agree on the sign, and span 0.05 eV, or 6% of r²SCAN+rVV10's value. RPBE, without dispersion, has the same sign as r²SCAN+rVV10.", "zero_point_term_to_add_eV": {"r²SCAN+rVV10": -0.13}}], "notes": ["Where two minima follow each other on the path, the saddle between them wasn't located. They can differ in conformation or in bonding.", "A separate search over sites and conformers found no product of this equation alone that lies more than 0.05 eV below this path's.", "No rate is given, since the barrier or the vibrations that were calculated don't support one.", "HSE06-D3(BJ)'s exact exchange is on VASP's coarser grid (PRECFOCK = Fast). "], "states": {"about": "All of these are r²SCAN+rVV10's, unless a key names another method. An atom's number is its place in the cell, and a bonded neighbour is any atom within about 1.3 times the sum of the covalent radii, which at a saddle can be a mere contact. Energies count from the surface before the step, with any arriving gas far away. An imaginary wavenumber is from DFT's curvature along a direction that the optimiser's model gave, so its size is roughly a lower limit. Stiff vibrations are the harmonic ones above 1300 cm⁻¹, of the atoms around the reacting bonds alone. A slab's gap and edges are those of the whole thin slab at its k-points, surface states and underside included, so they aren't the material's own. Where a molecule has no bound empty level, its LUMO is a state of its box. The dipole is the whole cell's, and is positive where its positive end is on top. Bader's charges are from VASP's smooth valence density, in basins that critic2 found, and in tests lay up to 0.23 e from those of our DFT code (about 6% of Si's, and 10% of H's). ", "in_order": [{"state": "the surface before the step", "is": "a minimum", "energy_eV": 0.0, "lengths_Å": {"H123–Cl131": 3.22, "O120–H123": 0.98, "Si126–Cl131": 2.03}, "stiff_vibrations_per_cm": [3465], "bonded_neighbours_Å": {"O120": "H123 0.98, Si126 1.68, Hf97 2.32", "H123": "O120 0.98", "Si126": "O120 1.68, Cl131 2.03, Cl132 2.07, Si128 2.34", "Cl131": "Si126 2.03"}, "bader_charges_e": {"O120": -1.48, "H123": 0.69, "Si126": 2.07, "Cl131": -0.73}, "gap_eV": {"r²SCAN+rVV10": 4.55, "HSE06-D3(BJ)": 5.58}, "band_edges_from_the_vacuum_eV": {"r²SCAN+rVV10": {"highest_filled": -7.11, "lowest_empty": -2.56}, "HSE06-D3(BJ)": {"highest_filled": -7.79, "lowest_empty": -2.22}}, "dipole_e_Å": -0.28}, {"state": "the path's start", "is": "a minimum", "energy_eV": 0.1, "lengths_Å": {"H123–Cl131": 2.63, "O120–H123": 0.97, "Si126–Cl131": 2.17}, "other_bonds_since_the_reactants": "O95–Si126 formed"}, {"state": "the saddle", "is": "a saddle", "energy_eV": 0.75, "lengths_Å": {"H123–Cl131": 1.54, "O120–H123": 1.23, "Si126–Cl131": 2.78}, "angles_deg": {"O120–H123–Cl131": 148, "Si126–Cl131–H123": 50}, "imaginary_wavenumber_per_cm": 615, "stiff_vibrations_per_cm": [1417], "bonded_neighbours_Å": {"O120": "H123 1.23, Si126 1.65, Hf97 2.13", "H123": "O120 1.23, Cl131 1.54", "Si126": "O120 1.65, O95 1.72, Cl132 2.09, Si128 2.33", "Cl131": "H123 1.54"}, "bader_charges_e": {"O120": -1.45, "H123": 0.54, "Si126": 2.12, "Cl131": -0.6}, "gap_eV": {"r²SCAN+rVV10": 4.27, "HSE06-D3(BJ)": 5.27}, "dipole_e_Å": -0.82, "other_bonds_since_the_reactants": "O95–Si126 formed"}, {"state": "intermediate 1", "is": "a minimum", "energy_eV": -0.47, "lengths_Å": {"H123–Cl131": 1.91, "O120–H123": 1.01, "Si126–Cl131": 4.39}, "stiff_vibrations_per_cm": [2821], "bonded_neighbours_Å": {"O120": "H123 1.01, Si126 1.65, Hf97 2.22", "H123": "O120 1.01", "Si126": "O120 1.65, O95 1.67, Cl132 2.06, Si128 2.32", "Cl131": "Hf107 2.53"}, "bader_charges_e": {"O120": -1.51, "H123": 0.7, "Si126": 2.08, "Cl131": -0.68}, "gap_eV": {"r²SCAN+rVV10": 4.5, "HSE06-D3(BJ)": 5.52}, "dipole_e_Å": -0.42, "other_bonds_since_the_reactants": "O95–Si126 and Hf107–Cl131 formed"}, {"state": "the path's end", "is": "no minimum, but the point to which the atoms were dragged", "energy_eV": 0.65, "lengths_Å": {"H123–Cl131": 1.28, "O120–H123": 2.67, "Si126–Cl131": 4.82}, "other_bonds_since_the_reactants": "O95–Si126 formed"}, {"state": "the surface after the step", "is": "a minimum", "bonded_neighbours_Å": {"O120": "Si126 1.60, Hf97 2.06", "Si126": "O120 1.60, O95 1.70, Cl132 2.08, Si128 2.33, Hf97 2.83"}, "bader_charges_e": {"O120": -1.46, "Si126": 2.25}, "gap_eV": {"r²SCAN+rVV10": 4.51, "HSE06-D3(BJ)": 5.5}, "band_edges_from_the_vacuum_eV": {"r²SCAN+rVV10": {"highest_filled": -7.26, "lowest_empty": -2.74}, "HSE06-D3(BJ)": {"highest_filled": -7.89, "lowest_empty": -2.4}}, "dipole_e_Å": -0.41, "other_bonds_since_the_reactants": "O95–Si126 formed"}, {"state": "the leaving gas", "is": "a molecule of HCl", "lengths_Å": {"H123–Cl131": 1.28}, "stiff_vibrations_per_cm": [2972], "bonded_neighbours_Å": {"H123": "Cl131 1.28", "Cl131": "H123 1.28"}, "bader_charges_e": {"H123": 0.29, "Cl131": -0.29}, "homo_lumo_gap_eV": {"r²SCAN+rVV10": 7.8, "HSE06-D3(BJ)": 8.31}}]}, "structures": {"about": "Positions in Å of the reacting groups and the atoms that hold them, with the vacuum along +z. The slab is periodic in its plane, so two bonded atoms may be printed a cell apart. The minima and saddles are r²SCAN+rVV10's.", "the path's start": "O95 6.47 8.85 15.64; Hf97 8.36 9.36 14.70; O120 8.29 9.84 16.87; H123 9.02 9.76 17.51; Si126 6.85 9.10 17.44; Si128 7.24 6.82 17.62; Cl131 7.36 9.45 19.53; Cl132 5.33 10.60 17.56", "the saddle": "O95 6.43 8.79 15.53; Hf97 8.42 9.36 14.71; O120 8.30 9.75 16.80; H123 8.64 9.89 17.97; Si126 6.85 9.05 17.17; Si128 7.23 6.81 17.68; Cl131 8.24 9.80 19.46; Cl132 5.45 10.51 17.67", "the surface after the step": "O95 6.38 8.76 15.47; Hf97 8.44 9.36 14.73; O120 8.34 9.63 16.77; Si126 6.89 9.02 17.07; Si128 7.20 6.79 17.71; Cl132 5.58 10.48 17.77"}, "notes_on_the_results": {"doubts": ["On the prepared surface one SiCl₃ had gained or lost an atom, which the equations don't show."]}, "run_times": ["search for the lowest product with the learned potential PET-MAD and D3(BJ), 2 runs (132 to 134 atoms): 481 to 874 s each on 16 vCPUs (AMD EPYC).", "first guesses at the step's saddles with the learned potential PET-MAD and D3(BJ), 2 runs (132 to 134 atoms): 608 to 784 s each on 16 vCPUs (AMD EPYC).", "relaxations with a learned potential, and not DFT, 2 runs (130 to 132 atoms): 24 to 49 s each on one shared H100.", "checks of the proposed structures with the learned potential PET-MAD and D3(BJ), 3 runs (132 to 134 atoms): 46 to 719 s each on 8 vCPUs (AMD EPYC).", "r²SCAN+rVV10 relaxation in VASP, with the learned potential PET-MAD choosing the steps (126 atoms): 1,140 s on 16 vCPUs (Intel Xeon).", "r²SCAN+rVV10 single point in VASP, after a rough start in RPBE, 13 runs (126 to 132 atoms): 403 to 743 s each on 32 vCPUs (AMD EPYC, Intel Xeon).", "r²SCAN+rVV10 relaxation of a molecule in VASP, with the learned potential PET-MAD choosing the steps, 2 runs (2 to 8 atoms): 64 to 668 s each on 8 vCPUs (AMD EPYC).", "r²SCAN+rVV10 single point of a molecule in VASP, after a rough start in RPBE, 2 runs (2 to 8 atoms): 90 to 175 s each on 8 vCPUs (AMD EPYC).", "r²SCAN+rVV10 relaxation in VASP, with the learned potential PET-MAD choosing the steps, 8 runs (130 to 132 atoms): 469 to 2,597 s each on 32 vCPUs (AMD EPYC, Intel Xeon).", "search for the step's paths with the learned potential PET-MAD and D3(BJ) (132 atoms): 6,519 s on 16 vCPUs (AMD EPYC).", "searches for saddles and their ends with a learned potential, and not DFT, 3 runs (132 atoms): 17 to 556 s each on one shared H100.", "turning groups about their bonds, with no energies: 3 s on 4 vCPUs (AMD EPYC).", "r²SCAN+rVV10 search for saddles and their ends in VASP, with the learned potential PET-MAD choosing the steps (132 atoms): 13,739 s on 32 vCPUs (AMD EPYC).", "rev-vdW-DF2 single point of a molecule in VASP, after a rough start in RPBE (2 atoms): 37 s on 8 vCPUs (AMD EPYC).", "RPBE single point of a molecule in VASP, after a rough start in RPBE (2 atoms): 20 s on 8 vCPUs (AMD EPYC).", "HSE06-D3(BJ) single point of a molecule in VASP, after a rough start in RPBE (2 atoms): 28 s on 8 vCPUs (AMD EPYC).", "rev-vdW-DF2 single point in VASP, after a rough start in RPBE, 4 runs (130 to 132 atoms): 361 to 641 s each on 16 vCPUs (AMD EPYC).", "RPBE single point in VASP, after a rough start in RPBE, 4 runs (130 to 132 atoms): 214 to 559 s each on 16 vCPUs (AMD EPYC).", "HSE06-D3(BJ) single point in VASP, after a rough start in RPBE, 4 runs (130 to 132 atoms): 1,242 to 1,920 s each on 32 vCPUs (AMD EPYC, Intel Xeon).", "r²SCAN+rVV10 force constants by finite differences in VASP, 4 runs (130 to 132 atoms): 2,933 to 7,616 s each on 32 vCPUs (AMD EPYC, Intel Xeon).", "r²SCAN+rVV10 force constants by finite differences in VASP (2 atoms): 289 s on 8 vCPUs (AMD EPYC)."]}